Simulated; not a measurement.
{"material": "amorphous Ga₆₄In₃₆ oxide", "nominal_atomic_percent": {"Ga": 25.6, "In": 14.4, "O": 60.0}, "how_its_cells_were_made": "The learned potential PET-MAD-S 1.6 cooled 6 melts of about 100 atoms (starting temperature 3100 to 3500 K) at 67 to 77 K/ps, with its pressure corrected to DFT's, to 45% of their starting temperature, and then to 300 K in a few ps. VASP, in r²SCAN+rVV10 without spin, then relaxed each glass's atoms and volume at 0 K. Springs kept the hot anions from pairing. So fast a quench leaves more disorder than a real glass has, and the composition may really crystallise or unmix.", "cells": 6, "density": {"method": "The volume that VASP's r²SCAN+rVV10 gave after the learned potential's quench.", "known_error": "It was 4% from the measured density (root mean square) in 45 oxide glasses and dense films.", "g_per_cm3": 5.87}, "thermal_conductivity": {"method": "Calculated by the harmonic theory of Allen and Feldman, in r²SCAN+rVV10 without spin, by our plane-wave PAW DFT code. That relaxed each cell's atoms again at its volume, to 0.003 eV/Å, and found its force constants by perturbation theory, at 500 eV and Γ. They were interpolated to 4×4×4 wavevectors, with the long-ranged forces of the Born charges. A mode's diffusivity sums its couplings to the others by the heat flux, and we gave that sum's delta function a Gaussian's standard deviation of 1 to 1.1 meV, which is four spacings of the lower half of the modes. The modes have Bose–Einstein statistics, and the structure is frozen at every temperature. Anharmonicity, the long free paths of sound waves, any electrons' heat and a film's interfaces are left out.", "known_error": "It usually reads low, and it failed its check on films. For about 55 bulk oxide glasses at room temperature, it gave a median 0.8 of the measured value, and 0.65 to 1.1 for eight in ten. About a quarter of those were measured as diffusivities, which we multiplied by our own heat capacities. For 19 oxide and nitride films the median was 0.8 too, but that range was 0.5 to 1.6, and it predicted the changes between one laboratory's films no better than assuming none. In–Zn and In–Ga–Zn oxides read 0.45 to 0.75, and no oxide of Hf or Zr could be checked. Other temperatures are nearly unchecked, and the cold values can be much lower still, as Si₃N₄'s was at 100 K.", "numerical_tests": "In tests on three to fourteen oxide cells each, other k-points, a higher cutoff or HSE06 moved the value at 300 K by under 2%. Twice the atoms moved Al₂O₃'s by 2%, and SiO₂'s by −1 ± 8%. VASP's force constants, with our own sum, agreed within 3% in two cells.", "cautions": ["Some of these results are doubtful; see the notes after them."], "at_300_k_w_per_m_k": 0.814, "its_standard_error_over_the_cells": 0.01, "by_cell_at_300_k_w_per_m_k": {"1": 0.853, "2": 0.789, "3": 0.832, "4": 0.775, "5": 0.81, "6": 0.823}, "thermal_diffusivity_at_300_k_mm2_per_s": 0.322, "by_temperature_w_per_m_k": {"100 K": 0.462, "150 K": 0.605, "200 K": 0.701, "250 K": 0.767, "300 K": 0.814, "400 K": 0.871, "500 K": 0.902, "600 K": 0.921}, "notes_on_the_results": {"cautions": ["In cell 2, the Bragg reflections are near or over our limit for a glass, so there may be some crystalline order."]}}, "minimum_thermal_conductivity": {"method": "Cahill and Pohl's formula, for comparison, with the speeds of sound from Voigt's averages of VASP's r²SCAN+rVV10 elastic constants. For those a learned potential proposed how the ions follow a strain.", "known_error": "For about 75 oxides and nitrides, the value at 300 K was a median 1.0 times the measured one, and 0.7 to 1.6 for eight in ten. Such cells' Young's moduli average about a fifth under the measured ones, so the speeds are probably a tenth low.", "longitudinal_and_transverse_speeds_km_per_s": [5.36, 2.73], "at_300_k_w_per_m_k": 0.99, "at_high_temperature_w_per_m_k": 1.1}, "thermodynamics": {"method": "Our harmonic sums over the same r²SCAN+rVV10 modes of our DFT code, at constant volume.", "known_error": "They weren't checked against measurements. They leave out anharmonicity, expansion, the glass transition and the configurational entropy.", "heat_capacity_j_per_g_k": {"100 K": 0.186, "150 K": 0.274, "200 K": 0.342, "250 K": 0.393, "300 K": 0.43, "400 K": 0.479, "500 K": 0.507, "600 K": 0.524}, "vibrational_entropy_at_300_k_j_per_k_and_mole_of_atoms": 20.4, "zero_point_energy_mev_per_atom": 67.4}, "vibrations": {"method": "Our sums over the same harmonic r²SCAN+rVV10 modes and Allen–Feldman diffusivities of our DFT code, with the cells pooled. A participation ratio is 1 where all atoms share a mode's energy equally.", "known_error": "They weren't checked against measurements. In four cells of various glasses, VASP's wavenumbers agreed within about 5 cm⁻¹ (root mean square). So small a cell describes the lowest band poorly, and overstates a localised mode's participation ratio.", "columns": ["per cent of the modes", "their mean diffusivity in mm²/s", "per cent of the conductivity at 300 K", "their mean participation ratio at Γ", "per cent of the infrared intensity at Γ, by the Born charges of every cell"], "by_wavenumber_per_cm": {"0 to 50": [1.5, 0.962, 6.0, 0.21, 0.2], "50 to 100": [7.7, 0.519, 16.2, 0.28, 1.1], "100 to 150": [10.9, 0.44, 19.0, 0.34, 2.1], "150 to 200": [10.1, 0.383, 15.0, 0.4, 3.6], "200 to 250": [9.3, 0.343, 11.8, 0.41, 6.3], "250 to 300": [7.9, 0.271, 7.6, 0.39, 5.9], "300 to 350": [7.2, 0.217, 5.3, 0.36, 6.6], "350 to 400": [5.2, 0.178, 2.9, 0.26, 7.1], "400 to 450": [4.7, 0.179, 2.5, 0.2, 10.0], "450 to 500": [4.8, 0.207, 2.7, 0.22, 14.2], "500 to 550": [5.8, 0.209, 3.0, 0.23, 13.9], "550 to 600": [5.4, 0.208, 2.5, 0.22, 9.1], "600 to 650": [5.7, 0.194, 2.3, 0.21, 7.5], "650 to 700": [5.3, 0.184, 1.8, 0.19, 5.7], "700 to 750": [4.2, 0.146, 1.0, 0.13, 3.9], "750 to 800": [3.0, 0.07, 0.3, 0.07, 1.9], "800 to 850": [0.9, 0.027, 0.0, 0.04, 0.8], "850 to 900": [0.2, 0.004, 0.0, 0.02, 0.2]}}, "dielectric_response": {"method": "Perturbation theory in r²SCAN+rVV10 by our DFT code, on a shifted 2×2×2 mesh, with the ions' part from the harmonic modes at Γ. One soft mode can dominate that part in a cell, so these are medians over every cell.", "known_error": "These weren't themselves checked against measurements. In 356 oxide cells both constants were a median 2% above those of a method in VASP, whose static constant erred by about 25% against measured oxides. That one was 1.6 to 1.8 times too high for five of nine films with much La or Zr, and only 0.4 to 0.6 of the four highest measured constants, those of Nb₂O₅, SrTa₂O₆, LaLuO₃ and a bismuth borate.", "electronic_dielectric_constant": 3.93, "static_dielectric_constant": 13.1, "mean_born_charges_e": {"Ga": 2.94, "In": 3.25, "O": -2.05}}, "run_times": ["r²SCAN+rVV10 relaxation, perturbation theory with a field and Allen–Feldman sums in our DFT code, 6 runs (100 atoms): 560 to 719 s each on 16 vCPUs (AMD EPYC)."]}